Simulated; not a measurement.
{"formula": "PrAl3(BO3)4", "space_group": "C2/c", "property": "surface energy and band edges", "of": {"face": "(1 1 -1)", "termination": "2 O, with O at 0.20 Å, Al at 0.54 Å, O at 0.71 Å and B3O2 at 0.86 Å beneath it as cut"}, "method": {"name": "r²SCAN on a slab, with HSE06 for the band edges that are marked so", "program": "our DFT code", "known_error": "In our tests on ten faces, ionisation energies were on average 0.4 eV off in HSE06 and 0.8 in r²SCAN, and up to 1.1 and 1.7 too low (MgO), and seven faces' affinities 0.3 and 0.4 eV off on average, and up to 0.9 and 1.2; the surface energy is untested."}, "notes": ["The band edges are the crystal's own, and leave out the face's states in the gap.", "The cut breaks 8.8 Al–O (1.88 to 1.95 Å) and 2.9 Pr–O (2.39 Å) bonds per nm², for the two new faces together.", "The band edges leave out the 4f levels of Pr, which may really lie in the gap and set the ionisation energy or the affinity.", "The slab is bare and stoichiometric. A learned potential (PET-OMat) chose its cut and starting positions, from which r²SCAN relaxed it, with its middle held. A reconstruction may have been missed.", "The remaining notes are on the crystal's structure and ground state.", "Pr is calculated as trivalent, with its 4f electrons held in the core, so their moment and levels are left out. Its PAW file is pslibrary's, regenerated with an added f projector that was set by agreement with VASP.", "Pr's filled 4f level can really lie above the anions' bands, and narrow the gap greatly.", "The gap in r²SCAN is usually too narrow, unless a real 4f level lies inside it."], "values": {"surface_energy_J_per_m2": 0.95, "ionisation_energy_eV": 7.49, "electron_affinity_eV": 1.85, "ionisation_energy_hse06_eV": 8.34, "electron_affinity_hse06_eV": 1.51, "gap_at_face_eV": 5.0, "filled_surface_states_above_valence_top_eV": 0.64, "tensile_surface_stress_averaged_over_directions_N_per_m": 2.8, "outer_atoms_move_out_from_slab_middle_A": {"O": -0.09}}, "structure": {"cell": {"a": 7.282, "b": 9.377, "c": 11.157, "beta": 103.49}, "sites": [["Pr", "4e", 0, 0.0379, 0.25], ["Al", "4e", 0, 0.5899, 0.25], ["Al", "8f", 0.0556, 0.251, 0.5286], ["B", "8f", 0.1925, 0.3159, 0.2222], ["B", "8f", 0.2478, 0.4709, 0.9938], ["O", "8f", 0.0614, 0.2454, 0.1365], ["O", "8f", 0.0941, 0.3982, 0.9252], ["O", "8f", 0.0964, 0.0999, 0.9402], ["O", "8f", 0.1604, 0.2622, 0.7055], ["O", "8f", 0.1861, 0.4584, 0.2432], ["O", "8f", 0.2489, 0.1189, 0.4958]], "relaxed_in": "r²SCAN", "starting_structure": "a calculated one from the Materials Project", "slab": {"atoms": 120, "thickness_A": 16.3, "surface_cell": {"a": 5.94, "b": 11.82, "gamma": 75.9}}}, "ground_state": {"method": "r²SCAN", "program": "our DFT code", "energy_above_hull_meV_per_atom": 0, "magnetic_order_without_4f_moments": "none"}, "notes_on_the_results": {"notes": ["Another cut of this face gives 0.95 J/m²."]}, "run_times": {"this_property": ["The learned potential PET-OMat, first guess at the structure, which DFT may not use (40 atoms): 13 s on 4 vCPUs (Intel Xeon).", "The learned potential PET-OMat, screening and relaxations of candidate slabs, 5 runs: from 13 s (at most 128 atoms) to 18 min (at most 128 atoms, 11 faces) on 16 vCPUs (AMD EPYC), summing to 37 min.", "Our DFT code, r²SCAN relaxation in a fixed cell, 8 runs (cell with vacuum): from 22 s (80 atoms, 6 k-points, 6 steps) to 94 s (320 atoms, 2 k-points, 9 steps) on 16 vCPUs, summing to 6.7 min.", "Our DFT code, r²SCAN single point, 16 runs: from 9 s (40 atoms, 48 k-points) to 2.4 min (320 atoms, 6 k-points, cell with vacuum) on 16 vCPUs, summing to 9.5 min.", "Our DFT code, r²SCAN single point with band energies, 4 runs (cell with vacuum): from 52 s (120 atoms, 8 k-points, bands at 22 k-points) to 6.0 min (320 atoms, 6 k-points, bands at 12 k-points) on 16 vCPUs, summing to 9.8 min.", "Our DFT code, r²SCAN single point with band energies, 2 runs (40 atoms, bands at 1 k-point): 26 s (18 k-points) and 35 s (30 k-points) on 4 vCPUs (Intel Xeon).", "Our DFT code, HSE06 single point, 4 runs: from 54 s (40 atoms, 18 k-points) to 53 min (80 atoms, 6 k-points, cell with vacuum) on 16 vCPUs, summing to 88 min.", "Our DFT code, HSE06 single point (200 atoms, 2 k-points, cell with vacuum): 4.1 h on 32 vCPUs (Intel Xeon).", "Together these used 171 vCPU-hours.", "These runs were for 4 cuts of its faces together."]}}